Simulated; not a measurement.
{"subject": "A step of wet etching: the Sn–O bond of Sn(OH)₃–OZn(OH)(H₂O)₂, attacked in water by H₃PO₄, with 3 further water molecules", "context": "The cluster is a free molecule that stands for one site of an oxide of In, Ga, Zn or Sn, such as IGZO or ITO, with no lattice to hold it. A metal starts with at most four neighbours here, fewer than it has in many solids, and so may react far more easily than its film. Its levels include its uptake of water, which is taken to be fast, so they aren't like for like with a nonmetal's. It can take up only the case's own few waters, which it shares with any second metal, so it may still have too few. The etchant is met in hot phosphoric acid. Clusters and etchants are crossed systematically, so this needn't be a workable etch, and one step's rate isn't a film's etch rate.", "cluster_smiles": "[OH][Zn](<-[OH2])(<-[OH2])[O:2][Sn:1]([OH])([OH])[OH]", "etchant_smiles": "[OH:3]P(O)(O)=O", "numbered_atoms": "1 is the centre, 2 leaves it, and 3 or an atom like it attacks. Protons on N, O, S and halogens are free to move, so the names are of the starting forms.", "total_charge": 0, "method": {"search": "A learned potential (OrbMol-v2), with a correction for the solvent that we fitted to DFT, searched at random for the complexes, intermediates and saddles, with protons passing directly or by way of the other molecules. It kept only paths on which the named etchant breaks the named bond, though a water may bind the centre too, and which leave the cluster's other bonds whole. So an attack by another of the molecules, on another bond or on a capping group may be faster. It also left out structures with a further bridge to a metal, which can be much lower. Most of that search ran on a quicker network that we taught to copy the potential, which then refined the lowest. A second search tried more of the waters on each metal, and other ways of sharing them and their protons, at the minima and saddles of the likelier paths, and a third did so again at those that then seemed to decide the barrier. DFT converged those that seemed clearly lower, and ωB97M-V chose among them. B3LYP-D4 binds each of a metal's ligands about 10 kJ/mol more weakly than ωB97M-V. That, and its liking for H₃O⁺, were then allowed for in choosing those forms, the paths and the side wells. All structures are closed shells, so no path by way of radicals, or of the solid's own electrons and holes, was searched.", "structures_and_vibrations": "B3LYP-D4 in PySCF, in a C-PCM continuum of water with SMD's radii (but at least 2 Å for metals), then converged the lowest candidates, followed each saddle downhill to both its ends by relaxations in short steps, and gave the vibrations, by differences of its forces. Its basis is def2-SVP on H to F, and def2-TZVP on heavier atoms without the main groups' f functions, with diffuse functions on N, chalcogens and halogens. Every structure, vibration and energy here is from DFT or beyond. ", "energies": "Final energies are single points by PySCF, in the def2-TZVPD basis with density fitting, in SMD's continuum of water at 25 °C, with SMD18's radii for Br and I and at least 2 Å for each metal. Elements past Kr have def2's scalar-relativistic core potentials, and there is no other relativity, no spin–orbit coupling and no counterpoise correction. The second continuum is C-PCM, with 1.2 times the van der Waals radii (1.32 Å for H, and at least 2.4 Å for metals) and no surface tensions. The values in a vacuum are on the same structures. There most ions with two or more negative charges don't bind their last electrons, which only the basis holds in. CCSD(T) is a composite estimate of its basis limit in a vacuum, with ωB97M-V's solvation energy added: Hartree–Fock in quadruple zeta, MP2's correlation extrapolated from triple and quadruple zeta (both by PySCF), and Psi4's DLPNO-CCSD(T) less its local MP2 in triple zeta, with its normal cut-offs, but for a tight one on pairs and looser ones on triples. The bases are jun-cc-pV(n+d)Z for H, B to F and Al to Cl, cc-pwCVnZ for the d block, and aug-cc-pwCVnZ less its highest diffuse shell for the heavier p block, with core potentials from Cu on. The d block's outer cores and the heavier p block's d shells are correlated, and other cores are frozen. On 14 small reactions of ours, the local approximation was 0.014 eV (0.6% of their mean size) from canonical CCSD(T) on average, and at most 0.04 eV (3%), and bound every complex a little too weakly.", "charges_and_bond_orders": "Charges, Wiberg's bond orders (both in intrinsic atomic orbitals) and frontier levels are ωB97M-V's in SMD. Atoms are numbered by their lines in that point's own structure, and angles are in degrees.", "free_energies": "A free energy adds to each method's energy the zero-point and thermal terms of a rigid rotor and harmonic oscillator, with Grimme's free-rotor entropy for soft modes, at 1 mol/L. Each state is the lowest arrangement that was found for it, with no symmetry number or entropy of conformers, so values are for one bond. Changes of conformer and of hydrogen bonds, the moves of protons away from an intermediate's centre or within the reactants' and products' complexes, and a metal's uptake of water are all taken to be fast.", "barriers_and_rates": "The barrier is the largest rise in free energy along the path, from the separate reactants, their complex, or any intermediate that is reached before that rise's top. B3LYP-D4, with estimated thermal terms, judges which minima off the path are so reached. But where such a minimum seemed deep enough to raise the barrier, and its way in lay within about 30 kJ/mol of that top, ωB97M-V at 25 °C settles it for all methods. Every method's barrier is along the path that is lowest by ωB97M-V, which needn't be its own lowest. Rates are Eyring's, with no tunnelling or recrossing. The continuum is that of pure water at 25 °C at every temperature, which is a rough stand-in for a hot or concentrated bath, and its own entropy is counted in the energy. Bringing molecules together costs a gas's entropy here, so a barrier from the separate reactants probably grows too fast with temperature, by roughly 15 kJ/mol in 100 K, and these rates give no reliable activation energy."}, "known_errors": "These calculations missed their check against measurements, in every method. On 31 measured rates of molecules in water, ωB97M-V's barriers are 13 kJ/mol (17%) off on average, which is over a hundredfold in rate. It orders 49 of 53 clearly different pairs of molecules' rates rightly, but its differences are about as far off as the measured ones are large. Against 19 etch rates of Si, Ge and their compounds, each taken as one site's barrier, it's 27 kJ/mol (30%) off, and orders only 16 of 21 clear pairs rightly, so it doesn't predict selectivities. Its 22 activation energies are 30 kJ/mol (51%) too low on average. No molecule tested an oxidation, fluoride's attack on Si, or any bond of Si or Ge but Si–O, and nothing tested HfO₂, ZrO₂, a low-k film or any III–V compound but AlN. For metals, ωB97M-V's barriers are 15 kJ/mol (29%) too low on average for eight exchanges on dissolved Al and Ga. Against nine etch rates of metals' oxides they are 44 (54%) too low, and order only 8 of 14 clear pairs rightly. In our own tests, three new searches in place of the one, with an earlier and less thorough way of following them up, moved 102 barriers by 4 kJ/mol (6%) on average, 13 of them by over 10, and by at most 26. Converging and vibrating the structures again in a triple-zeta basis on every atom moved 21 smaller cases' barriers by 1.2 kJ/mol (1.4%) on average, and by at most 4. The forces leave out the grid's response. Adding it, on a finer grid, moved 34 structures' free energies by 0.3 kJ/mol on average (0.4% of a typical barrier), and by at most 3.", "separate_reactants": {"about": "The zero of every level is the cluster alone at 1 mol/L, and the etchant together with its waters at 1 mol/L, each in the continuum. Its metal has taken up no more water there, so the other levels include any that it then binds.", "cluster": {"centre": "Sn6", "centre's_charge": 1.97, "centre's_neighbours": [{"atoms": "Sn6–O5", "group": "O(Zn), which leaves", "length_ang": 1.933, "bond_order": 0.9, "charge": -1.22, "hydrogen_bonds_accepted": 0}, {"atoms": "Sn6–O7", "group": "OH", "length_ang": 1.982, "bond_order": 0.71, "charge": -0.91, "hydrogen_bonds_accepted": 0, "angle_from_the_leaving_atom": 121}, {"atoms": "Sn6–O8", "group": "OH", "length_ang": 2.014, "bond_order": 0.61, "charge": -0.91, "hydrogen_bonds_accepted": 1, "angle_from_the_leaving_atom": 104}, {"atoms": "Sn6–O9", "group": "OH", "length_ang": 2.008, "bond_order": 0.62, "charge": -0.9, "hydrogen_bonds_accepted": 1, "angle_from_the_leaving_atom": 104}], "highest_filled_eV": -10.259, "lowest_empty_eV": -0.176}, "etchant_with_its_waters": {"molecules": "H₃PO₄ + 3 H₂O", "highest_filled_eV": -11.023, "imaginary_modes_counted_as_real_per_cm": ["14i"]}}, "mechanism": "binding first: the metal takes a new group, beside its waters or in place of one, and the bond breaks afterwards", "lowest_path_found": [{"point": "the reactants' complex", "molecules": "SnZnH₁₅O₁₀⁺ + H₂PO₄⁻", "free_energy_at_25_C_kJ_per_mol": {"ωB97M-V": -125.1, "ωB97M-V in C-PCM": -131.9}, "energy_without_thermal_terms_by_ωB97M-V_kJ_per_mol": -205.4, "centre": "Sn6", "centre's_charge": 1.97, "centre's_neighbours": [{"atoms": "Sn6–O5", "group": "OH(Zn), which leaves", "length_ang": 2.062, "bond_order": 0.52, "charge": -0.99, "hydrogen_bonds_accepted": 0}, {"atoms": "Sn6–O7", "group": "OH", "length_ang": 2.036, "bond_order": 0.61, "charge": -0.96, "hydrogen_bonds_accepted": 0, "angle_from_the_leaving_atom": 177}, {"atoms": "Sn6–O8", "group": "OH", "length_ang": 2.026, "bond_order": 0.6, "charge": -0.89, "hydrogen_bonds_accepted": 1, "angle_from_the_leaving_atom": 88}, {"atoms": "Sn6–O9", "group": "OH", "length_ang": 2.045, "bond_order": 0.54, "charge": -0.86, "hydrogen_bonds_accepted": 2, "angle_from_the_leaving_atom": 87}, {"atoms": "Sn6–O15", "group": "OH", "length_ang": 2.024, "bond_order": 0.6, "charge": -0.89, "hydrogen_bonds_accepted": 1, "angle_from_the_leaving_atom": 85}]}, {"point": "saddle 1", "what": "Between the two ends of its descents, Sn6–O12 forms.", "unstable_mode_per_cm": "65i", "that_mode_mostly_changes": ["Sn6–O12"], "free_energy_at_25_C_kJ_per_mol": {"ωB97M-V": -111.5, "PBE0-D3(BJ)": -95.8, "r²SCAN-D4": -115.7, "LC-ωPBE-D3(BJ)": -103.3, "ωB97M-V in C-PCM": -125.3}, "energy_without_thermal_terms_by_ωB97M-V_kJ_per_mol": -194.7, "centre": "Sn6", "centre's_charge": 1.95, "centre's_neighbours": [{"atoms": "Sn6–O5", "group": "OH(Zn), which leaves", "length_ang": 2.047, "bond_order": 0.53, "charge": -0.95, "hydrogen_bonds_accepted": 0}, {"atoms": "Sn6–O7", "group": "OH", "length_ang": 2.011, "bond_order": 0.64, "charge": -0.95, "hydrogen_bonds_accepted": 0, "angle_from_the_leaving_atom": 107}, {"atoms": "Sn6–O8", "group": "OH", "length_ang": 2.052, "bond_order": 0.56, "charge": -0.89, "hydrogen_bonds_accepted": 1, "angle_from_the_leaving_atom": 88}, {"atoms": "Sn6–O9", "group": "OH", "length_ang": 2.069, "bond_order": 0.53, "charge": -0.88, "hydrogen_bonds_accepted": 2, "angle_from_the_leaving_atom": 84}, {"atoms": "Sn6–O12", "group": "O(P)", "length_ang": 3.041, "bond_order": 0.07, "charge": -1.03, "hydrogen_bonds_accepted": 2, "angle_from_the_leaving_atom": 70}, {"atoms": "Sn6–O15", "group": "OH", "length_ang": 2.041, "bond_order": 0.57, "charge": -0.89, "hydrogen_bonds_accepted": 1, "angle_from_the_leaving_atom": 145}]}, {"point": "intermediate 1", "what": "an intermediate with the bond whole, and a new group other than water on the metal", "molecules": "SnZnH₁₅PO₁₃ + H₂O", "free_energy_at_25_C_kJ_per_mol": {"ωB97M-V": -163.3, "PBE0-D3(BJ)": -151.2, "r²SCAN-D4": -172.0, "LC-ωPBE-D3(BJ)": -160.7, "ωB97M-V in C-PCM": -175.0}, "energy_without_thermal_terms_by_ωB97M-V_kJ_per_mol": -245.7, "centre": "Sn6", "centre's_charge": 1.94, "centre's_neighbours": [{"atoms": "Sn6–O5", "group": "OH(Zn), which leaves", "length_ang": 2.088, "bond_order": 0.48, "charge": -0.97, "hydrogen_bonds_accepted": 0}, {"atoms": "Sn6–O7", "group": "OH", "length_ang": 2.03, "bond_order": 0.6, "charge": -0.97, "hydrogen_bonds_accepted": 0, "angle_from_the_leaving_atom": 94}, {"atoms": "Sn6–O8", "group": "OH", "length_ang": 2.053, "bond_order": 0.54, "charge": -0.91, "hydrogen_bonds_accepted": 1, "angle_from_the_leaving_atom": 86}, {"atoms": "Sn6–O9", "group": "OH", "length_ang": 2.04, "bond_order": 0.56, "charge": -0.9, "hydrogen_bonds_accepted": 1, "angle_from_the_leaving_atom": 172}, {"atoms": "Sn6–O13", "group": "O(P)", "length_ang": 2.124, "bond_order": 0.42, "charge": -1.04, "hydrogen_bonds_accepted": 0, "angle_from_the_leaving_atom": 83}, {"atoms": "Sn6–O17", "group": "OH₂", "length_ang": 2.242, "bond_order": 0.31, "charge": -0.73, "hydrogen_bonds_accepted": 0, "angle_from_the_leaving_atom": 85}], "imaginary_modes_counted_as_real_per_cm": ["14i"]}, {"point": "saddle 2", "what": "Between the two ends of its descents, H28 moves from O13 to O5.", "unstable_mode_per_cm": "439i", "that_mode_mostly_changes": ["O13–H28", "O5–H28"], "free_energy_at_25_C_kJ_per_mol": {"ωB97M-V": -139.4, "PBE0-D3(BJ)": -126.8, "r²SCAN-D4": -149.4, "LC-ωPBE-D3(BJ)": -135.1, "ωB97M-V in C-PCM": -144.8}, "energy_without_thermal_terms_by_ωB97M-V_kJ_per_mol": -208.6, "note": "By ωB97M-V, with the thermal terms, it lies under a neighbouring minimum, and so is no barrier from that side.", "centre": "Sn6", "centre's_charge": 1.93, "centre's_neighbours": [{"atoms": "Sn6–O5", "group": "OH₂(Zn), which leaves", "length_ang": 2.269, "bond_order": 0.29, "charge": -0.81, "hydrogen_bonds_accepted": 0}, {"atoms": "Sn6–O7", "group": "OH", "length_ang": 2.036, "bond_order": 0.59, "charge": -0.97, "hydrogen_bonds_accepted": 0, "angle_from_the_leaving_atom": 85}, {"atoms": "Sn6–O8", "group": "OH", "length_ang": 2.033, "bond_order": 0.59, "charge": -0.97, "hydrogen_bonds_accepted": 0, "angle_from_the_leaving_atom": 175}, {"atoms": "Sn6–O9", "group": "OH", "length_ang": 2.089, "bond_order": 0.47, "charge": -0.85, "hydrogen_bonds_accepted": 2, "angle_from_the_leaving_atom": 83}, {"atoms": "Sn6–O12", "group": "O(P)", "length_ang": 2.128, "bond_order": 0.43, "charge": -1.03, "hydrogen_bonds_accepted": 0, "angle_from_the_leaving_atom": 83}, {"atoms": "Sn6–O15", "group": "OH", "length_ang": 2.056, "bond_order": 0.53, "charge": -0.91, "hydrogen_bonds_accepted": 1, "angle_from_the_leaving_atom": 87}], "other_changing_bonds": [{"atoms": "O5–H28", "length_ang": 1.158, "bond_order": 0.47}, {"atoms": "O13–H28", "length_ang": 1.261, "bond_order": 0.37}]}, {"point": "intermediate 2", "what": "an intermediate with the bond whole, and a new group other than water on the metal", "molecules": "SnZnH₁₇PO₁₄", "free_energy_at_25_C_kJ_per_mol": {"ωB97M-V": -131.7, "PBE0-D3(BJ)": -118.3, "r²SCAN-D4": -139.0, "LC-ωPBE-D3(BJ)": -126.8, "ωB97M-V in C-PCM": -131.9}, "energy_without_thermal_terms_by_ωB97M-V_kJ_per_mol": -209.8, "centre": "Sn6", "centre's_charge": 1.94, "centre's_neighbours": [{"atoms": "Sn6–O5", "group": "OH₂(Zn), which leaves", "length_ang": 2.339, "bond_order": 0.24, "charge": -0.76, "hydrogen_bonds_accepted": 0}, {"atoms": "Sn6–O7", "group": "OH", "length_ang": 2.06, "bond_order": 0.53, "charge": -0.91, "hydrogen_bonds_accepted": 1, "angle_from_the_leaving_atom": 83}, {"atoms": "Sn6–O8", "group": "OH", "length_ang": 2.029, "bond_order": 0.6, "charge": -0.97, "hydrogen_bonds_accepted": 0, "angle_from_the_leaving_atom": 174}, {"atoms": "Sn6–O9", "group": "OH", "length_ang": 2.077, "bond_order": 0.49, "charge": -0.85, "hydrogen_bonds_accepted": 2, "angle_from_the_leaving_atom": 84}, {"atoms": "Sn6–O12", "group": "O(P)", "length_ang": 2.11, "bond_order": 0.45, "charge": -1.03, "hydrogen_bonds_accepted": 0, "angle_from_the_leaving_atom": 81}, {"atoms": "Sn6–O15", "group": "OH", "length_ang": 2.033, "bond_order": 0.6, "charge": -0.96, "hydrogen_bonds_accepted": 0, "angle_from_the_leaving_atom": 86}]}, {"point": "saddle 3", "what": "Between the two ends of its descents, Sn6–O5 breaks.", "unstable_mode_per_cm": "150i", "that_mode_mostly_changes": ["O5–Sn6"], "free_energy_at_25_C_kJ_per_mol": {"ωB97M-V": -121.2, "PBE0-D3(BJ)": -104.8, "r²SCAN-D4": -124.8, "LC-ωPBE-D3(BJ)": -113.6, "ωB97M-V in C-PCM": -131.9}, "energy_without_thermal_terms_by_ωB97M-V_kJ_per_mol": -202.5, "centre": "Sn6", "centre's_charge": 1.95, "centre's_neighbours": [{"atoms": "Sn6–O5", "group": "OH₂(Zn), which leaves", "length_ang": 3.179, "bond_order": 0.04, "charge": -0.81, "hydrogen_bonds_accepted": 0}, {"atoms": "Sn6–O7", "group": "OH", "length_ang": 2.027, "bond_order": 0.62, "charge": -0.96, "hydrogen_bonds_accepted": 0, "angle_from_the_leaving_atom": 71}, {"atoms": "Sn6–O8", "group": "OH", "length_ang": 2.047, "bond_order": 0.55, "charge": -0.9, "hydrogen_bonds_accepted": 1, "angle_from_the_leaving_atom": 95}, {"atoms": "Sn6–O9", "group": "OH", "length_ang": 2.049, "bond_order": 0.55, "charge": -0.9, "hydrogen_bonds_accepted": 1, "angle_from_the_leaving_atom": 70}, {"atoms": "Sn6–O12", "group": "O(P)", "length_ang": 2.08, "bond_order": 0.48, "charge": -1.01, "hydrogen_bonds_accepted": 0, "angle_from_the_leaving_atom": 78}, {"atoms": "Sn6–O15", "group": "OH", "length_ang": 2.006, "bond_order": 0.64, "charge": -0.95, "hydrogen_bonds_accepted": 0, "angle_from_the_leaving_atom": 170}]}, {"point": "the products' complex", "molecules": "SnH₇PO₉²⁻ + ZnH₁₀O₅²⁺", "free_energy_at_25_C_kJ_per_mol": {"ωB97M-V": -140.4, "PBE0-D3(BJ)": -127.3, "r²SCAN-D4": -148.5, "LC-ωPBE-D3(BJ)": -136.9, "ωB97M-V in C-PCM": -152.5}, "energy_without_thermal_terms_by_ωB97M-V_kJ_per_mol": -228.0, "centre": "Sn6", "centre's_charge": 1.93, "centre's_neighbours": [{"atoms": "Sn6–O5", "group": "OH₂(Zn), which leaves", "length_ang": 3.883, "bond_order": 0, "charge": -0.84, "hydrogen_bonds_accepted": 0}, {"atoms": "Sn6–O7", "group": "OH", "length_ang": 2.053, "bond_order": 0.54, "charge": -0.9, "hydrogen_bonds_accepted": 1}, {"atoms": "Sn6–O8", "group": "OH₂", "length_ang": 2.265, "bond_order": 0.3, "charge": -0.74, "hydrogen_bonds_accepted": 0}, {"atoms": "Sn6–O9", "group": "OH", "length_ang": 2.063, "bond_order": 0.54, "charge": -0.91, "hydrogen_bonds_accepted": 1}, {"atoms": "Sn6–O12", "group": "O(P)", "length_ang": 2.107, "bond_order": 0.44, "charge": -1.03, "hydrogen_bonds_accepted": 0}, {"atoms": "Sn6–O15", "group": "OH", "length_ang": 2.034, "bond_order": 0.6, "charge": -0.96, "hydrogen_bonds_accepted": 0}, {"atoms": "Sn6–O17", "group": "OH", "length_ang": 2.071, "bond_order": 0.5, "charge": -0.87, "hydrogen_bonds_accepted": 2}]}], "barrier": {"at_25_C_kJ_per_mol": {"ωB97M-V": 42.2, "PBE0-D3(BJ)": 46.4, "r²SCAN-D4": 47.2, "LC-ωPBE-D3(BJ)": 47.1, "ωB97M-V in C-PCM": 47.1}, "range_over_the_methods_kJ_per_mol": 5.0, "that_range_as_percent_of_ωB97M-V's_barrier": 12, "by_ωB97M-V_it_runs": "from intermediate 1 to saddle 3", "its_parts_by_ωB97M-V_kJ_per_mol": {"energy_in_a_vacuum": 59.5, "the_continuum": -16.3, "zero_point_energy": -0.2, "thermal_enthalpy": 0.9, "minus_T_times_entropy": -1.8}, "the_same_rise_by_the_structures'_B3LYP-D4_kJ_per_mol": 46.4}, "rates": [{"celsius": 25, "barrier_by_ωB97M-V_kJ_per_mol": 42.2, "log10_of_the_rate_per_second_with_1_mol_per_L_of_etchant": {"ωB97M-V": 5.4, "PBE0-D3(BJ)": 4.7, "r²SCAN-D4": 4.5, "LC-ωPBE-D3(BJ)": 4.5, "ωB97M-V in C-PCM": 4.5}}, {"celsius": 80, "barrier_by_ωB97M-V_kJ_per_mol": 41.9, "log10_of_the_rate_per_second_with_1_mol_per_L_of_etchant": {"ωB97M-V": 6.7, "PBE0-D3(BJ)": 6.1, "r²SCAN-D4": 6.0, "LC-ωPBE-D3(BJ)": 6.0, "ωB97M-V in C-PCM": 5.8}}, {"celsius": 160, "barrier_by_ωB97M-V_kJ_per_mol": 42.9, "log10_of_the_rate_per_second_with_1_mol_per_L_of_etchant": {"ωB97M-V": 7.8, "PBE0-D3(BJ)": 7.5, "r²SCAN-D4": 7.4, "LC-ωPBE-D3(BJ)": 7.4, "ωB97M-V in C-PCM": 7.1}}], "other_minima": [{"point": "intermediate 3", "what": "an intermediate with the bond whole, and a new group other than water on the metal", "molecules": "SnZnH₁₅PO₁₃ + H₂O", "free_energy_at_25_C_kJ_per_mol": {"ωB97M-V": -162.4, "PBE0-D3(BJ)": -145.7, "r²SCAN-D4": -166.1, "LC-ωPBE-D3(BJ)": -155.3, "ωB97M-V in C-PCM": -179.0}, "energy_without_thermal_terms_by_ωB97M-V_kJ_per_mol": -240.7, "centre": "Sn6", "centre's_charge": 1.94, "centre's_neighbours": [{"atoms": "Sn6–O5", "group": "OH(Zn), which leaves", "length_ang": 2.09, "bond_order": 0.48, "charge": -0.97, "hydrogen_bonds_accepted": 0}, {"atoms": "Sn6–O7", "group": "OH", "length_ang": 2.044, "bond_order": 0.55, "charge": -0.91, "hydrogen_bonds_accepted": 1, "angle_from_the_leaving_atom": 85}, {"atoms": "Sn6–O8", "group": "OH", "length_ang": 2.048, "bond_order": 0.56, "charge": -0.9, "hydrogen_bonds_accepted": 1, "angle_from_the_leaving_atom": 175}, {"atoms": "Sn6–O9", "group": "OH", "length_ang": 2.025, "bond_order": 0.61, "charge": -0.96, "hydrogen_bonds_accepted": 0, "angle_from_the_leaving_atom": 93}, {"atoms": "Sn6–O13", "group": "O(P)", "length_ang": 2.205, "bond_order": 0.34, "charge": -1.01, "hydrogen_bonds_accepted": 1, "angle_from_the_leaving_atom": 89}, {"atoms": "Sn6–O14", "group": "O(P)", "length_ang": 2.195, "bond_order": 0.36, "charge": -1.05, "hydrogen_bonds_accepted": 0, "angle_from_the_leaving_atom": 86}], "imaginary_modes_counted_as_real_per_cm": ["105i"]}], "ways_into_side_wells": [{"from": "intermediate 1", "to": "intermediate 3", "point": "saddle 4", "what": "Between the two ends of its descents, Sn6–O14 forms.", "unstable_mode_per_cm": "49i", "that_mode_mostly_changes": ["Sn6–O14"], "free_energy_at_25_C_kJ_per_mol": {"ωB97M-V": -128.2, "PBE0-D3(BJ)": -120.4, "r²SCAN-D4": -133.8, "LC-ωPBE-D3(BJ)": -125.6, "ωB97M-V in C-PCM": -140.9}, "energy_without_thermal_terms_by_ωB97M-V_kJ_per_mol": -213.2, "centre": "Sn6", "centre's_charge": 1.95, "centre's_neighbours": [{"atoms": "Sn6–O5", "group": "OH(Zn), which leaves", "length_ang": 2.095, "bond_order": 0.48, "charge": -0.98, "hydrogen_bonds_accepted": 0}, {"atoms": "Sn6–O7", "group": "OH", "length_ang": 2.043, "bond_order": 0.57, "charge": -0.9, "hydrogen_bonds_accepted": 1, "angle_from_the_leaving_atom": 176}, {"atoms": "Sn6–O8", "group": "OH", "length_ang": 2.02, "bond_order": 0.59, "charge": -0.9, "hydrogen_bonds_accepted": 1, "angle_from_the_leaving_atom": 86}, {"atoms": "Sn6–O9", "group": "OH", "length_ang": 2.007, "bond_order": 0.65, "charge": -0.94, "hydrogen_bonds_accepted": 0, "angle_from_the_leaving_atom": 91}, {"atoms": "Sn6–O13", "group": "O(P)", "length_ang": 2.042, "bond_order": 0.51, "charge": -1.02, "hydrogen_bonds_accepted": 0, "angle_from_the_leaving_atom": 89}, {"atoms": "Sn6–O14", "group": "O(P)", "length_ang": 2.992, "bond_order": 0.07, "charge": -1.07, "hydrogen_bonds_accepted": 1, "angle_from_the_leaving_atom": 81}]}], "net_reaction": {"about": "That bond's reaction with the neutral reagent, between separate molecules in the continuum with no explicit water, each at 1 mol/L but for water, which is pure. Against eight measured equilibria, ωB97M-V's net reactions are 28 kJ/mol (109%) too favourable for the four in which HF replaces a borate's OH, and 6 (47%) off on average for the rest.", "smiles": "O=P(O)(O)O + [OH][Zn](<-[OH2])(<-[OH2])[O][Sn]([OH])([OH])[OH] >> O=P(O)(O)[O][Sn]([OH])([OH])[OH] + [OH][Zn]([OH])(<-[OH2])<-[OH2]", "free_energy_at_25_C_kJ_per_mol": {"ωB97M-V": -5.5, "PBE0-D3(BJ)": -3.6, "r²SCAN-D4": 0.1, "LC-ωPBE-D3(BJ)": -7.8, "CCSD(T)": -5.1, "ωB97M-V in C-PCM": 10.9}, "energy_without_thermal_terms_by_ωB97M-V_kJ_per_mol": 14.5}, "other_saddles_or_held_points": {"about": "These are the structures' own B3LYP-D4 energies, with no thermal terms, above the reactants' complex. None is on the paths above.", "list": [{"between": ["the products' complex", "intermediate 1"], "is_a_saddle": true, "energy_kJ_per_mol": 17.1, "changing_bonds_ang": ["O–Sn 3.26", "O–H 1.03", "O–H 1.50"]}, {"between": ["intermediate 3", "an intermediate with the bond whole, and a new group other than water on the metal"], "is_a_saddle": true, "energy_kJ_per_mol": 29.1, "changing_bonds_ang": ["O–Sn 2.28", "O–H 1.19", "O–H 1.24"]}, {"between": ["the products' complex", "an intermediate with the bond whole, and a new group other than water on the metal"], "is_a_saddle": true, "energy_kJ_per_mol": 29.9, "changing_bonds_ang": ["O–Sn 3.34"]}]}, "starts_in_the_search": 10503, "doubts": ["Some of these results are doubtful; see the notes after them."], "series": ["Sn(OH)₃ bound to a metal through O, in which what changes is the group that leaves", "Sn(OH)₃–OZn(OH)(H₂O)₂ with each etchant"], "structures_ang": {"the separate cluster": ["O 1.098 -1.063 3.352", "Zn 0.649 -0.524 1.598", "O 0.234 1.559 1.479", "O -1.304 -1.234 1.210", "O 1.498 -0.805 -0.123", "Sn 0.524 -0.113 -1.642", "O 1.264 -0.214 -3.478", "O -1.283 -0.991 -1.502", "O 0.291 1.840 -1.240", "H 2.000 -0.791 3.575", "H 0.158 1.841 0.530", "H -0.598 1.819 1.905", "H -2.008 -0.744 1.663", "H -1.501 -1.165 0.239", "H 1.357 -1.136 -3.773", "H -1.971 -0.546 -2.026", "H -0.407 2.266 -1.766"], "the reactants' complex": ["O -0.067 2.510 0.832", "Zn 0.112 0.575 1.700", "O 0.174 -1.280 2.729", "O 1.162 1.450 3.388", "O -0.908 -0.288 0.120", "Sn -0.294 -1.901 -1.007", "O 0.220 -3.527 -2.120", "O -1.798 -1.479 -2.297", "O 1.396 -0.834 -1.440", "O -0.694 3.186 -3.588", "P -0.653 1.927 -2.789", "O -1.336 0.761 -3.649", "O -1.297 1.934 -1.413", "O 0.888 1.508 -2.640", "O -0.376 -2.919 0.741", "O -1.715 1.003 2.794", "O 2.064 0.334 0.853", "H -0.490 2.413 -0.072", "H 1.036 -1.465 3.133", "H 0.020 -2.005 2.056", "H 1.840 2.095 3.129", "H 0.573 1.931 3.992", "H 0.850 -4.093 -1.648", "H -1.899 -2.187 -2.954", "H 2.028 -1.341 -1.976", "H 0.795 2.926 0.680", "H -1.158 0.458 -0.479", "H -1.527 -0.082 -3.136", "H -0.043 -3.826 0.655", "H 1.059 0.637 -2.177", "H -2.311 0.238 2.844", "H -2.242 1.707 2.383", "H 2.637 -0.242 1.382", "H 1.959 -0.123 -0.027"], "saddle 1": ["O 1.012 3.573 1.094", "Zn 0.386 1.899 -0.073", "O 1.146 0.612 1.495", "O 2.263 1.670 -1.081", "O -0.269 0.330 -1.294", "Sn 0.211 -1.656 -1.171", "O 0.756 -2.251 -3.013", "O -1.776 -2.071 -1.473", "O 2.048 -0.935 -0.549", "O -2.872 -1.521 3.172", "P -2.131 -1.790 1.906", "O -1.130 -0.758 1.407", "O -3.194 -2.014 0.730", "O -1.349 -3.179 2.051", "O 0.360 -3.276 0.062", "O -0.325 3.303 -1.528", "O -1.524 1.799 0.856", "H 1.430 4.291 0.591", "H 0.362 0.046 1.707", "H 1.720 -0.005 0.983", "H 3.009 2.081 -0.617", "H 2.406 0.687 -1.008", "H 1.711 -2.137 -3.145", "H -1.882 -2.962 -1.842", "H 2.727 -1.627 -0.514", "H 1.649 3.340 1.789", "H -1.216 0.431 -1.480", "H -2.724 -2.040 -0.166", "H 1.259 -3.346 0.425", "H -0.669 -3.291 1.313", "H -0.545 4.183 -1.181", "H 0.309 3.463 -2.246", "H -1.595 2.311 1.676", "H -1.561 0.837 1.127"], "intermediate 1": ["O 0.672 -2.133 1.430", "Zn 1.892 -0.740 0.346", "O 3.576 -1.227 1.498", "O 2.880 0.713 -0.816", "O 1.073 0.776 1.415", "Sn -0.447 1.703 0.324", "O -0.769 3.144 1.717", "O 1.059 2.599 -0.745", "O -2.019 2.348 -0.804", "O -2.332 -0.826 -2.156", "P -1.129 -1.268 -1.217", "O -0.317 -2.270 -2.000", "O -0.236 -0.009 -0.915", "O -1.682 -1.771 0.120", "O 2.143 -2.115 -1.198", "O -4.098 0.746 -1.034", "O -1.822 0.393 1.515", "H 0.965 -3.051 1.317", "H 3.631 -2.154 1.784", "H 4.429 -1.033 1.077", "H 2.256 1.500 -0.900", "H 3.050 0.405 -1.720", "H -0.036 3.174 2.352", "H 0.742 2.908 -1.609", "H -2.239 3.265 -0.575", "H -0.251 -2.105 1.058", "H -4.375 0.428 -0.161", "H 0.764 0.473 2.283", "H 2.442 -2.980 -0.875", "H 1.220 -2.267 -1.583", "H -3.380 1.422 -0.858", "H -3.052 -0.279 -1.707", "H -1.888 -0.514 1.057", "H -2.725 0.745 1.583"], "saddle 2": ["O 1.595 0.842 1.385", "Zn -0.490 0.967 1.431", "O -2.613 1.238 1.545", "O -0.634 -0.846 2.481", "O -0.863 -0.221 -0.337", "Sn 0.336 -1.999 -1.080", "O -1.477 -2.838 -1.470", "O 1.516 -3.486 -1.807", "O 1.953 -0.772 -0.586", "O 0.320 1.019 -4.571", "P 0.428 0.589 -3.149", "O 0.270 -0.946 -2.929", "O -0.589 1.287 -2.198", "O 1.899 0.949 -2.610", "O 0.290 -2.687 0.857", "O -0.294 2.213 3.161", "O -0.447 2.692 0.142", "H 1.821 0.206 0.629", "H -2.898 2.162 1.454", "H -3.018 0.922 2.369", "H -0.114 -0.863 3.299", "H -0.274 -1.594 1.903", "H -1.726 -2.686 -2.394", "H 1.731 -3.324 -2.738", "H 2.764 -1.302 -0.540", "H 2.009 1.687 1.153", "H -1.783 -0.530 -0.273", "H -0.825 0.517 -1.228", "H -0.255 -3.487 0.924", "H 2.096 0.390 -1.802", "H -1.089 2.277 3.714", "H 0.421 1.951 3.764", "H -0.374 2.405 -0.800", "H 0.317 3.268 0.304"], "intermediate 2": ["O -0.991 2.471 0.474", "Zn -0.319 0.825 1.651", "O -2.329 0.576 2.339", "O 1.659 1.178 1.092", "O -0.872 -0.446 -0.093", "Sn 0.581 -1.815 -1.311", "O 1.078 -2.518 0.560", "O 1.931 -2.819 -2.445", "O 1.913 -0.245 -1.039", "O -0.975 1.248 -4.375", "P -0.492 0.838 -3.022", "O -0.219 -0.700 -2.913", "O -1.418 1.234 -1.855", "O 0.940 1.533 -2.767", "O -0.977 -3.116 -1.424", "O 0.008 1.972 3.415", "O 0.215 -1.005 2.512", "H -1.107 2.189 -0.474", "H -2.565 -0.349 2.517", "H -3.001 0.896 1.714", "H 1.810 2.101 0.837", "H 1.830 0.631 0.258", "H 0.761 -3.426 0.681", "H 1.586 -3.692 -2.688", "H 2.823 -0.543 -1.196", "H -0.359 3.207 0.458", "H -1.622 -1.002 0.181", "H -1.237 0.227 -0.805", "H -1.471 -2.973 -2.246", "H 1.459 0.993 -2.105", "H 0.662 2.685 3.329", "H -0.790 2.394 3.774", "H 0.571 -1.624 1.793", "H 0.920 -0.926 3.172"], "saddle 3": ["O -0.309 2.292 3.030", "Zn 0.137 1.449 1.100", "O 2.207 1.047 1.519", "O -1.860 1.740 0.482", "O 0.517 0.925 -0.899", "Sn -1.350 -1.600 -1.400", "O -0.308 -1.204 -3.093", "O -2.044 -1.712 0.522", "O -2.449 0.123 -1.550", "O 2.107 -1.584 1.006", "P 1.823 -2.028 -0.413", "O 0.336 -2.483 -0.563", "O 2.179 -1.027 -1.494", "O 2.693 -3.373 -0.604", "O -2.459 -3.134 -2.064", "O 0.689 3.488 0.629", "O -0.216 -0.440 1.935", "H -0.293 1.625 3.736", "H 2.345 0.085 1.297", "H 2.806 1.540 0.937", "H -2.517 1.582 1.176", "H -2.114 1.139 -0.282", "H 0.638 -1.153 -2.856", "H -2.910 -1.279 0.591", "H -2.259 0.577 -2.388", "H 0.302 2.989 3.322", "H 0.156 1.390 -1.666", "H 1.243 0.312 -1.207", "H -2.236 -3.350 -2.984", "H 2.627 -3.758 -1.493", "H 0.930 3.594 -0.306", "H -0.022 4.132 0.781", "H 0.578 -0.992 1.736", "H -0.966 -0.912 1.466"], "the products' complex": ["O -0.390 -2.763 -0.122", "Zn 1.197 -1.588 0.693", "O 1.579 -1.169 -1.318", "O 2.170 -3.396 1.133", "O -0.058 -1.209 2.273", "Sn -1.746 0.816 -0.578", "O -2.186 -0.275 1.105", "O -0.952 2.133 -2.241", "O -2.142 2.600 0.380", "O 0.248 3.157 1.346", "P 1.074 2.217 0.333", "O 0.211 0.915 0.196", "O 2.396 1.916 0.997", "O 1.165 2.908 -1.019", "O -3.527 0.678 -1.550", "O 2.808 -0.573 1.475", "O -1.036 -0.772 -1.701", "H -0.836 -2.133 -0.758", "H 2.127 -0.374 -1.415", "H 0.681 -0.921 -1.675", "H 3.137 -3.355 1.211", "H 1.984 -4.128 0.522", "H -2.881 -0.932 0.945", "H -0.746 1.625 -3.043", "H -2.484 3.266 -0.236", "H -1.060 -2.993 0.540", "H 0.275 -0.515 2.863", "H -0.920 -0.848 1.875", "H -4.115 1.404 -1.287", "H -0.065 2.506 -1.891", "H 3.654 -0.834 1.079", "H 2.705 0.424 1.302", "H -0.721 3.122 1.082", "H -1.545 -0.911 -2.514"], "intermediate 3": ["O 1.851 -3.589 -0.974", "Zn 0.563 -1.849 -0.873", "O 1.820 -0.831 -2.254", "O -0.655 -2.700 0.664", "O -0.756 -0.273 -1.107", "Sn -0.500 1.699 -0.466", "O 1.233 1.631 -1.547", "O -0.159 3.560 0.319", "O -1.851 2.432 -1.784", "O -1.020 1.476 3.460", "P -0.956 0.623 2.128", "O -1.149 -0.817 2.497", "O 0.401 0.929 1.394", "O -1.964 1.206 1.093", "O 1.839 -1.157 0.694", "O -0.562 -2.924 -2.378", "O -0.746 4.005 2.869", "H 2.452 -3.662 -0.215", "H 1.710 0.142 -2.021", "H 2.759 -1.032 -2.124", "H -0.873 -2.007 1.352", "H -1.508 -3.023 0.335", "H 1.902 2.248 -1.212", "H -0.459 4.250 -0.293", "H -2.174 1.725 -2.365", "H 1.378 -4.437 -1.003", "H -1.640 -0.578 -0.851", "H -0.556 3.901 1.890", "H 1.376 -0.353 1.064", "H 1.884 -1.790 1.427", "H -1.088 -2.321 -2.928", "H -0.021 -3.433 -3.003", "H -0.935 2.474 3.293", "H -1.593 4.473 2.920"], "saddle 4": ["O 1.771 -2.287 1.533", "Zn 2.165 -0.626 0.242", "O 4.122 -0.711 0.912", "O 2.761 1.000 -0.983", "O 0.798 0.502 1.169", "Sn -0.674 1.616 0.179", "O -2.186 2.575 -0.806", "O 0.847 2.770 -0.480", "O -1.522 2.096 1.933", "O -2.808 -1.206 -1.947", "P -1.612 -1.150 -0.891", "O -0.764 -2.375 -1.136", "O -0.793 0.157 -1.245", "O -2.163 -0.958 0.511", "O 1.764 -1.856 -1.339", "O -4.149 1.066 -1.821", "O -0.565 -1.493 2.553", "H 1.730 -3.131 1.057", "H 4.609 0.129 0.870", "H 4.246 -1.051 1.813", "H 2.097 1.745 -0.899", "H 2.803 0.786 -1.928", "H -2.545 3.301 -0.271", "H 0.557 3.390 -1.167", "H -0.990 1.776 2.680", "H 0.885 -2.173 1.967", "H -4.363 1.428 -2.693", "H 0.383 -0.028 1.882", "H 0.778 -2.100 -1.313", "H 1.915 -1.443 -2.204", "H -3.438 1.665 -1.453", "H -3.371 -0.371 -1.937", "H -1.037 -1.684 3.376", "H -1.250 -1.359 1.837"]}, "notes_on_the_results": {"doubts": ["For intermediate 3: a further imaginary mode of 105i cm⁻¹ remained, though it was pushed along that mode and relaxed again."]}, "run_times": ["search by a learned potential (OrbMol-v2) plus a model of solvation (34 atoms): 1,113 s on 32 vCPUs (AMD EPYC).", "convergence of saddles, with the descents to their ends, by B3LYP-D4 in C-PCM water, in PySCF, 14 runs (34 atoms): 664 to 3,262 s each on 16 vCPUs (AMD EPYC, Intel Xeon).", "relaxation of the lowest candidates by B3LYP-D4 in C-PCM water, in PySCF, 12 runs (34 atoms): 259 to 1,364 s each on 16 vCPUs (AMD EPYC, Intel Xeon).", "search by a learned potential (OrbMol-v2) plus a model of solvation, 7 runs (11 to 34 atoms): 84 to 3,041 s each on 16 vCPUs (AMD EPYC, Intel Xeon).", "vibrations by B3LYP-D4 in C-PCM water, in PySCF, 20 runs (34 atoms): 759 to 2,421 s each on 32 vCPUs (AMD EPYC, Intel Xeon).", "def2-TZVPD single points in PySCF, in four functionals in SMD water, and in ωB97M-V also in C-PCM and a vacuum, 25 runs (34 atoms): 661 to 1,311 s each on 16 vCPUs (AMD EPYC, Intel Xeon).", "relaxation of the lowest candidates by B3LYP-D4 in C-PCM water, in PySCF, 2 runs (14 to 17 atoms): 271 to 304 s each on 8 vCPUs (AMD EPYC).", "vibrations by B3LYP-D4 in C-PCM water, in PySCF, 4 runs (14 to 17 atoms): 212 to 449 s each on 16 vCPUs (AMD EPYC, Intel Xeon).", "relaxation of the lowest candidates by B3LYP-D4 in C-PCM water, in PySCF, 4 runs (8 to 17 atoms): 66 to 276 s each on 4 vCPUs (AMD EPYC, Intel Xeon).", "def2-TZVPD single points in PySCF, in four functionals in SMD water, and in ωB97M-V also in C-PCM and a vacuum, 6 runs (8 to 17 atoms): 126 to 752 s each on 4 vCPUs (AMD EPYC, Intel Xeon).", "search by a learned potential (OrbMol-v2) plus a model of solvation (8 atoms): 161 s on 4 vCPUs (AMD EPYC).", "vibrations by B3LYP-D4 in C-PCM water, in PySCF, 2 runs (8 to 11 atoms): 79 to 200 s each on 4 vCPUs (AMD EPYC)."]}